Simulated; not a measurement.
{"formula": "Dy2S3", "space_group": "Pnma", "property": "dielectric response", "method": {"name": "r²SCAN perturbation theory, at 0 K", "program": "our DFT code", "known_error": "In our tests against measurements, in r²SCAN, electronic permittivities of main-group and closed-shell compounds were typically 4% too high (65 crystals), and static ones under 20 were 4% off (85, mostly measured at room temperature), but no tested crystal had 4f in the core without being an oxide."}, "notes": ["In our tests on crystals that have gaps under 1.5 eV and no Pb or Bi, the electronic permittivity was up to 40% off.", "The indices and the reflectance, at normal incidence, hold well below the gap and above the vibrations, and the polarisability is by Clausius and Mossotti's relation. A single permittivity is a mean over directions, and the single index and the reflectance follow from the mean electronic permittivity. The principal indices are listed lowest first, and the birefringence is their spread.", "Tensors have x along a and y in the plane of a and b, and a Born tensor is that of the atom at its site's listed position, with a row for each direction of the field. An element's sites are numbered in the structure's order.", "The listed frequencies are harmonic, at Γ and transverse, with each degenerate set given once. Stability away from Γ wasn't calculated.", "The remaining notes are on the crystal's structure and ground state.", "A real form can lie above another if it is made at high pressure or temperature. DFT can also misrank two forms, as r²SCAN puts rutile above anatase, and hcp Co above bcc.", "Dy is calculated as trivalent, with its 4f electrons held in the core, so their moment and levels are left out. Its PAW file is pslibrary's, regenerated with an added f projector that was set by agreement with VASP."], "caution": "Some of these results are doubtful; see the notes after them.", "values": {"static_permittivity": 17.3, "electronic_permittivity": 7.32, "ionic_permittivity": 10.0, "refractive_index": 2.71, "principal_refractive_indices": [2.668, 2.699, 2.75], "birefringence": 0.082, "reflectance_below_the_gap": 0.212, "electronic_polarisability_Å3_per_formula_unit": 17.4, "static_permittivity_tensor": [[17.0, 0, 0], [0, 16.8, 0], [0, 0, 18.3]], "electronic_permittivity_tensor": [[7.28, 0, 0], [0, 7.12, 0], [0, 0, 7.56]], "born_charges_e": [{"site": "Dy1", "mean": 3.95, "tensor": [[4.2, 0, 0.14], [0, 3.64, 0], [-0.38, 0, 4.01]]}, {"site": "Dy2", "mean": 3.85, "tensor": [[3.59, 0, 0.04], [0, 4.24, 0], [-0.2, 0, 3.73]]}, {"site": "S1", "mean": -2.5, "tensor": [[-2.45, 0, -0.4], [0, -2.8, 0], [-0.44, 0, -2.26]]}, {"site": "S2", "mean": -2.67, "tensor": [[-3.08, 0, -0.06], [0, -2.14, 0], [-0.06, 0, -2.79]]}, {"site": "S3", "mean": -2.63, "tensor": [[-2.25, 0, 0.56], [0, -2.95, 0], [0.25, 0, -2.69]]}], "infrared_active_frequencies_cm-1": [63, 79, 90, 105, 123, 125, 130, 176, 177, 185, 203, 205, 228, 228, 234, 234, 250, 282, 290, 296, 325, 345], "permittivity_that_each_adds": [0.15, 0.0, 0.01, 0.0, 0.45, 0.03, 0.0, 0.48, 1.89, 2.45, 0.42, 2.22, 0.52, 0.3, 0.14, 0.8, 0.01, 0.01, 0.04, 0.11, 0.0, 0.0], "other_optical_frequencies_cm-1": [48, 63, 73, 75, 75, 77, 81, 82, 83, 92, 119, 124, 138, 158, 167, 173, 183, 184, 204, 220, 229, 231, 237, 248, 248, 248, 255, 258, 260, 269, 278, 286, 312, 333, 333], "highest_polar_longitudinal_frequency_cm-1": 345}, "measured": ["Measured on Dy2S3 (γ, Th3P4-defect structure, I-43d): electronic permittivity 7.8.", "Measured on Dy2S3 (γ, Th3P4-defect structure, I-43d): static permittivity 17.1."], "structure": {"cell": {"a": 10.617, "b": 3.862, "c": 10.468}, "sites": [["Dy", "4c", 0.0102, 0.25, 0.1866], ["Dy", "4c", 0.1918, 0.25, 0.5039], ["S", "4c", 0.1191, 0.25, 0.9444], ["S", "4c", 0.2727, 0.25, 0.1955], ["S", "4c", 0.4539, 0.25, 0.873]], "relaxed_in": "r²SCAN", "starting_structure": "a measured one from the Crystallography Open Database"}, "ground_state": {"method": "r²SCAN", "program": "our DFT code", "energy_above_hull_meV_per_atom": 7, "magnetic_order_without_4f_moments": "none"}, "notes_on_the_results": {"notes": ["The least direct gap is only 0.89 eV in r²SCAN, whose gaps are usually too narrow, so the electronic permittivity and the figures that grow with it may be too large. In our tests r²SCAN's ε∞ was 7% above measurement in GaAs, but 29% in Cu₂O, whose band edge has d states.", "Of the 10.0 that the ions add to the mean permittivity, 2.45 comes from the vibration at 185 cm⁻¹ (kinetic energy 82% S and 18% Dy), 2.22 from that at 205 cm⁻¹ (81% S and 19% Dy) and 1.89 from that at 177 cm⁻¹ (86% S and 14% Dy). The lowest vibration that adds 0.1 or more is at 63 cm⁻¹ (84% Dy and 16% S), and adds 0.15. The polar vibrations' mean frequency, weighted by what each adds and taken over inverse squares, is 178 cm⁻¹.", "The lowest optical vibration's kinetic energy is 89% Dy and 11% S, and the highest one's 99% S.", "The structure's symmetry forbids piezoelectricity.", "The remaining notes are on the crystal's structure and ground state.", "The crystal lies 7 meV per atom above another structure of this formula, one built by analogy with a form of Tm₂S₃, in space group Ia-3.", "At its size, the gap in r²SCAN is typically 20 to 40% too narrow, by our tests, and can be under half the real one."]}, "run_times": {"this_property": ["Our DFT code, r²SCAN DFPT Γ-point phonons, permittivity and Born charges with their ground state (20 atoms, 72 k-points, 504-point k-mesh for the field's response in a reduced basis): 2.7 min on one H100 GPU."]}}